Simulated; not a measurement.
{"formula": "Ag5InSn", "space_group": "P4/mmm", "property": "Bader charges", "method": {"name": "r²SCAN, with Bader's analysis of the density", "program": "our DFT code", "known_error": "In our tests on over 100 crystals, our DFT code's and VASP's mean charges of an element differed by 0.01 e in the median, and by about 0.3 e at most, in perchlorates, where our DFT code's match a calculation with all the electrons."}, "notes": ["Sites are numbered by element in the order of the structure's list, and are given only where an element's atoms differ by 0.05 e or more.", "A Bader charge is not an oxidation state: in a salt it's usually smaller, and in an alloy it also counts how the atoms share the space.", "Our own script averages the atoms' charges, and gives any maximum of the density on a bond between two like atoms of a non-metal or metalloid to those atoms.", "Electrons between the atoms, as in an electride, count as an atom's unless the density has a maximum there.", "The values leave out spin–orbit coupling.", "The remaining notes are on the crystal's structure and ground state.", "r²SCAN puts grey tin, the reference for Sn, about 0.1 eV per atom too far below white tin, the metal (against the real difference in Mehl et al., arXiv:2010.07168). So a metal's formation energy can be about 0.1 eV too high for each Sn atom, as our fit to measured intermetallics also finds, with a wide scatter. That changes its energy above the hull only where elemental Sn is a competing phase."], "caution": "The crystal's structure or ground state is in some doubt; see the notes after the results.", "structure": {"cell": {"a": 4.34, "c": 7.516}, "sites": [["Ag", "1a", 0, 0, 0], ["Ag", "4i", 0, 0.5, 0.2604], ["In", "1c", 0.5, 0.5, 0], ["Sn", "1b", 0, 0, 0.5]], "relaxed_in": "r²SCAN", "starting_structure": "a calculated one from the Alexandria database"}, "values": {"mean_charges_e": {"Ag": -0.14, "In": 0.4, "Sn": 0.29}, "charges_of_unlike_sites_e": {"Ag1": -0.08, "Ag2": -0.15}, "mean_basin_volumes_Å3": {"Ag": 20.0, "In": 18.9, "Sn": 22.7}}, "ground_state": {"method": "r²SCAN", "program": "our DFT code", "energy_above_hull_meV_per_atom": 97, "magnetic_order": "none"}, "notes_on_the_results": {"notes": ["The remaining notes are on the crystal's structure and ground state.", "Another structure of this formula, one from Alexandria in space group C2/c, lies 53 meV per atom below the crystal."]}, "run_times": {"this_property": ["Our DFT code, r²SCAN single point with Bader charges (7 atoms, 640 k-points): 30 s on 4 vCPUs (Intel Xeon)."]}}